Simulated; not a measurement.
{"material": "LaNi2Si2", "space_group": "I4/mmm (139)", "method": "Plane-wave PAW DFT in our DFT code, on a perfect, fully ordered crystal, which may really be disordered, or stable only at another pressure or temperature. The main method, r²SCAN, relaxed it at 0 K within its space group, and searched its primitive cell for a lower electronic or magnetic state. Its Fermi surface is in r²SCAN, PBEsol, LAK (the meta-GGA of Lebeda, Aschebrock and Kümmel), HSE06 and r²SCAN with spin–orbit coupling, all from that structure and any moments, with no further search. Spin–orbit coupling is left out unless it's named. The interpolated bands were cut into sheets at a row of energies, for a thermal mean at 295 K, and Chambers's formula was summed over the electrons' semiclassical orbits on them, without magnetic breakdown. Except in any section on phonons, the scattering isn't calculated. Every state is assumed to have either the same mean free path λ or the same relaxation time, whose size then cancels from the weak-field Hall coefficient. In r²SCAN, PBEsol, LAK, HSE06 and r²SCAN with spin–orbit coupling the sheets are the program's coarser ones, since the run with the usual ones failed. The Hall tensors for assumed scattering in r²SCAN, PBEsol, LAK, HSE06 and r²SCAN with spin–orbit coupling, at 295 K, and any bands' parts of them, come instead from further runs, in which our own code summed the weak-field limit of Chambers's formula over the sheets' triangles, with no orbits. Those sheets were cut at the usual accuracy, though in r²SCAN, PBEsol, LAK, HSE06 and r²SCAN with spin–orbit coupling without the program's optional refinement.", "definitions": "The Hall tensor R is that of E = (R B) × J, and is negative for electrons. Its mean is a third of its trace. The Hall density is 1/|eR|, from that mean, and counts the carriers only for a single round pocket. ρλ is the resistivity times an equal path, and its mean is that of the mean conductivity. The Hall mobility is the size of the mean R over the mean resistivity, so in an anisotropic metal it mixes directions. It's left out where the anisotropy is extreme, or puts it above the mobility for every choice of axes. The ballistic conductance is per area of the named plane. x lies along a, y in the plane of a and b, and z at right angles to both.", "tests": "Our tests, as shares of a Hall tensor's largest component (or of 0.5e-10 m³/C, if that is more), for assumed scattering: in the main method, finer meshes and sheets moved about 4,000 metals' tensors at 0 K by a median 0.3%, about one in 100 by over 10%, and the worst by 56%. Our own sum over the triangles stands in for the orbits where the usual sheets failed, where ρλ differs over tenfold between directions, or where the tensors at 0 and 295 K lie very far apart. In PBEsol, VASP with BoltzTraP2 repeated 131 cells of up to 8 atoms within a median 2.5% for equal paths and 5% for equal times, though a tenth were over about 20% off, and the worst 73%. The finer settings moved the mean transverse magnetoresistance at 100 T nm by a median 0.3% of itself and up to 20%, where it's over 0.001%. HSE06's k-mesh is twice as coarse as the others', and neither it nor the phonons' meshes were tested.", "lab_check": "Our Hall coefficients missed their lab check, which was fixed beforehand for equal paths. In 15 nonmagnetic compounds at room temperature, two of them silicides and none an aluminide, the main method's differed from the measured ones by a median 59%, with one sign wrong, and 5 of 14 elements' signs were wrong too. For equal times the compounds' differed by 57%, with no sign wrong. With the phonons' own scattering they differed by 39%, with no sign wrong, in the 14 that gave a value. Most of the measurements are of films or were read off figures, and three doubtful ones were left out. Other studies of three of our worst misses, which we looked for only afterwards, differ from those used by up to tenfold and lie nearer to ours, so these figures may overstate our errors up to twofold.", "series": ["Crystals in I4/mmm with 2 Ni, 2 Si and 1 X in the primitive cell: Hall coefficients", "Crystals in I4/mmm with 1 La, 2 Si and 2 X in the primitive cell: Hall coefficients", "Crystals in I4/mmm with 1 La, 2 Ni and 2 X in the primitive cell: Hall coefficients"], "doubts": ["Some of these results are doubtful; see the notes after them."], "with_the_phonons'_scattering": "Its phonons weren't calculated, so its stability is unchecked too.", "Hall_coefficient_at_295_K_for_assumed_scattering_1e-10_m3_C": {"r²SCAN": {"equal_mean_free_paths": {"field along a": 1.61, "field along c": -1.38, "mean": 0.612}, "equal_relaxation_times": {"field along a": 1.76, "field along c": -1.88, "mean": 0.545}}, "PBEsol": {"equal_mean_free_paths": {"field along a": 1.6, "field along c": -1.26, "mean": 0.65}, "equal_relaxation_times": {"field along a": 1.67, "field along c": -1.83, "mean": 0.506}}, "LAK": {"equal_mean_free_paths": {"field along a": 1.69, "field along c": -1.2, "mean": 0.727}, "equal_relaxation_times": {"field along a": 1.84, "field along c": -1.83, "mean": 0.616}}, "HSE06": {"equal_mean_free_paths": {"field along a": 1.33, "field along c": -1.74, "mean": 0.305}, "equal_relaxation_times": {"field along a": 1.86, "field along c": -1.75, "mean": 0.66}}, "r²SCAN with spin–orbit coupling": {"equal_mean_free_paths": {"field along a": 1.59, "field along c": -1.4, "mean": 0.594}, "equal_relaxation_times": {"field along a": 1.88, "field along c": -1.78, "mean": 0.66}}}, "its_mean_for_equal_paths": {"sign": "All 5 methods with a value have it positive, though they share that assumption.", "range_across_methods_1e-10_m3_C": 0.422, "as_percent_of_their_mean_size": 73.0}, "from_that_mean": {"r²SCAN": {"sign": "as of holes", "Hall_density_1e22_per_cm3": 10.2, "Hall_density_per_atom": 1.66, "Hall_mobility_for_each_nm_of_path_cm2_V_s": 0.535}, "PBEsol": {"sign": "as of holes", "Hall_density_1e22_per_cm3": 9.61, "Hall_density_per_atom": 1.56, "Hall_mobility_for_each_nm_of_path_cm2_V_s": 0.58}, "LAK": {"sign": "as of holes", "Hall_density_1e22_per_cm3": 8.59, "Hall_density_per_atom": 1.4, "Hall_mobility_for_each_nm_of_path_cm2_V_s": 0.633}, "HSE06": {"sign": "as of holes", "Hall_density_1e22_per_cm3": 20.5, "Hall_density_per_atom": 3.33, "Hall_mobility_for_each_nm_of_path_cm2_V_s": 0.267}, "r²SCAN with spin–orbit coupling": {"sign": "as of holes", "Hall_density_1e22_per_cm3": 10.5, "Hall_density_per_atom": 1.71, "Hall_mobility_for_each_nm_of_path_cm2_V_s": 0.513}}, "by_band_in_r²SCAN_for_equal_paths": {"about": "The bands near the Fermi level, upwards in energy, but for those with next to no part. Two that a screw axis sticks together on a face of the zone count as one.", "bands": [{"percent_of_the_conductivity": 0.1, "part_of_the_mean_Hall_coefficient_1e-10_m3_C": 0.024}, {"percent_of_the_conductivity": 27.5, "part_of_the_mean_Hall_coefficient_1e-10_m3_C": 1.6}, {"percent_of_the_conductivity": 49.9, "part_of_the_mean_Hall_coefficient_1e-10_m3_C": -0.408}, {"percent_of_the_conductivity": 22.5, "part_of_the_mean_Hall_coefficient_1e-10_m3_C": -0.608}]}, "magnetoresistance": {"about": "The rise of the resistivity in a field, in % and to no finer than 0.001, for equal paths. It depends only on the field times the path. A mean is over fields and currents along x, y and z. These values have no lab check.", "transverse_mean": {"r²SCAN": {"100 T nm": 1.0, "1000 T nm": 20.0}, "PBEsol": {"100 T nm": 1.1, "1000 T nm": 20.0}, "LAK": {"100 T nm": 0.99, "1000 T nm": 20.0}, "HSE06": {"100 T nm": 0.95, "1000 T nm": 18.0}, "r²SCAN with spin–orbit coupling": {"100 T nm": 0.88, "1000 T nm": 19.0}}, "longitudinal_mean": {"r²SCAN": {"100 T nm": 0.36, "1000 T nm": 7.0}, "PBEsol": {"100 T nm": 0.41, "1000 T nm": 7.9}, "LAK": {"100 T nm": 0.37, "1000 T nm": 7.1}, "HSE06": {"100 T nm": 0.37, "1000 T nm": 7.0}, "r²SCAN with spin–orbit coupling": {"100 T nm": 0.31, "1000 T nm": 6.6}}, "in_r²SCAN_at_100_T_nm": {"field along x": {"current along x": 0.33, "current along y": 0.53, "current along z": 1.7}, "field along y": {"current along x": 0.53, "current along y": 0.33, "current along z": 1.7}, "field along z": {"current along x": 0.8, "current along y": 0.8, "current along z": 0.44}}}, "Fermi_surface": {"r²SCAN": {"rho_lambda_1e-16_ohm_m2": {"along a": 12.1, "along c": 10.3, "mean": 11.4}, "mean_speed_1e5_m_s": 5.05, "ballistic_conductance_1e15_S_m2": {"(001)": 0.633, "(100)": 0.621, "(110)": 0.59, "(101)": 0.663, "(111)": 0.621}}, "PBEsol": {"rho_lambda_1e-16_ohm_m2": {"along a": 12.0, "along c": 9.89, "mean": 11.2}, "mean_speed_1e5_m_s": 4.73, "ballistic_conductance_1e15_S_m2": {"(001)": 0.657, "(100)": 0.632, "(110)": 0.603, "(101)": 0.672, "(111)": 0.633}}, "LAK": {"rho_lambda_1e-16_ohm_m2": {"along a": 12.1, "along c": 10.5, "mean": 11.5}, "mean_speed_1e5_m_s": 5.03, "ballistic_conductance_1e15_S_m2": {"(001)": 0.627, "(100)": 0.623, "(110)": 0.591, "(101)": 0.663, "(111)": 0.621}}, "HSE06": {"rho_lambda_1e-16_ohm_m2": {"along a": 12.6, "along c": 9.72, "mean": 11.4}, "mean_speed_1e5_m_s": 6.79, "ballistic_conductance_1e15_S_m2": {"(001)": 0.674, "(100)": 0.605, "(110)": 0.582, "(101)": 0.655, "(111)": 0.613}}, "r²SCAN with spin–orbit coupling": {"rho_lambda_1e-16_ohm_m2": {"along a": 12.2, "along c": 10.4, "mean": 11.6}, "mean_speed_1e5_m_s": 4.98, "ballistic_conductance_1e15_S_m2": {"(001)": 0.622, "(100)": 0.612, "(110)": 0.586, "(101)": 0.653, "(111)": 0.617}}}, "at_0_K": {"Hall_coefficient_1e-10_m3_C": {"r²SCAN": {"equal_mean_free_paths": {"field along a": 1.81, "field along c": -1.51, "mean": 0.703}, "equal_relaxation_times": {"field along a": 1.75, "field along c": -1.96, "mean": 0.511}}}, "largest_change_of_a_component_with_finer_meshes_and_sheets_in_r²SCAN": {"equal_mean_free_paths": {"1e-10_m3_C": 0.003, "percent_of_the_largest_component": 0.1}, "equal_relaxation_times": {"1e-10_m3_C": 0.0, "percent_of_the_largest_component": 0.0}}}, "copper_calculated_likewise": {"Hall_coefficient_at_295_K_1e-10_m3_C": {"with_the_phonons'_scattering": {"r²SCAN": -0.399, "PBEsol": -0.389, "RPBE": -0.477}, "equal_mean_free_paths": {"r²SCAN": -0.357, "PBEsol": -0.358, "LAK": -0.35, "HSE06": -0.375}, "equal_relaxation_times": {"r²SCAN": -0.452, "PBEsol": -0.453, "LAK": -0.444, "HSE06": -0.472}}, "transverse_magnetoresistance_at_100_T_nm_percent": {"r²SCAN": 0.027, "PBEsol": 0.027, "LAK": 0.027, "HSE06": 0.028}}, "structure_in_r²SCAN": {"conventional_cell": {"lengths_A": [4.0974, 4.0974, 9.7021], "angles_deg": [90.0, 90.0, 90.0]}, "primitive_vectors_A": [[-2.0487, 2.0487, 4.851], [2.0487, -2.0487, 4.851], [2.0487, 2.0487, -4.851]], "fractional_sites": [["La", 0.0, 0.0, 0.0], ["Ni", 0.75, 0.25, 0.5], ["Ni", 0.25, 0.75, 0.5], ["Si", 0.3646, 0.3646, 0.0], ["Si", 0.6354, 0.6354, 0.0]]}, "notes_on_the_results": {"doubts": ["In HSE06 the program warned of a possible lower state, with a gap or unpaired spins, though true metals can get that warning too. None was searched for.", "In r²SCAN its bands' parts of the mean Hall coefficient for equal paths nearly cancel, so unequal scattering could change even its sign."]}, "run_times": ["r²SCAN relaxation of the crystal, with a search for lower electronic states, in our DFT code (5 atoms): 251 s on 32 vCPUs (AMD EPYC).", "r²SCAN Fermi sheets at 295 K, with their orbits in a magnetic field, in our DFT code, in which at least one calculation stopped for want of memory: 107 s on 16 vCPUs (Intel Xeon).", "r²SCAN Fermi sheets at 295 K, with their orbits in a magnetic field, in our DFT code (5 atoms): 52 s on 16 vCPUs (Intel Xeon).", "r²SCAN Fermi sheets at 0 K, with their orbits in a magnetic field, in our DFT code, 2 runs (5 atoms): 64 to 70 s each on 16 vCPUs (AMD EPYC, Intel Xeon).", "PBEsol Fermi sheets at 295 K, with their orbits in a magnetic field, in our DFT code, in which at least one calculation stopped for want of memory: 102 s on 16 vCPUs (Intel Xeon).", "PBEsol Fermi sheets at 295 K, with their orbits in a magnetic field, in our DFT code (5 atoms): 30 s on 16 vCPUs (AMD EPYC).", "LAK Fermi sheets at 295 K, with their orbits in a magnetic field, in our DFT code, in which at least one calculation stopped for want of memory: 104 s on 16 vCPUs (Intel Xeon).", "LAK Fermi sheets at 295 K, with their orbits in a magnetic field, in our DFT code (5 atoms): 84 s on 16 vCPUs (Intel Xeon).", "HSE06 Fermi sheets at 295 K, with their orbits in a magnetic field, in our DFT code, in which at least one calculation stopped for want of memory: 258 s on 16 vCPUs (Intel Xeon).", "HSE06 Fermi sheets at 295 K, with their orbits in a magnetic field, in our DFT code (5 atoms): 36 s on 16 vCPUs (AMD EPYC).", "r²SCAN with spin–orbit coupling Fermi sheets at 295 K, with their orbits in a magnetic field, in our DFT code, in which at least one calculation stopped for want of memory: 116 s on 16 vCPUs (Intel Xeon).", "r²SCAN with spin–orbit coupling Fermi sheets at 295 K, with their orbits in a magnetic field, in our DFT code (5 atoms): 56 s on 16 vCPUs (AMD EPYC).", "r²SCAN Fermi sheets at 295 K, for the sum over their triangles, in our DFT code (5 atoms): 29 s on 16 vCPUs (AMD EPYC).", "PBEsol Fermi sheets at 295 K, for the sum over their triangles, in our DFT code (5 atoms): 47 s on 16 vCPUs (AMD EPYC).", "LAK Fermi sheets at 295 K, for the sum over their triangles, in our DFT code (5 atoms): 28 s on 16 vCPUs (AMD EPYC).", "HSE06 Fermi sheets at 295 K, for the sum over their triangles, in our DFT code (5 atoms): 51 s on 16 vCPUs (AMD EPYC).", "r²SCAN with spin–orbit coupling Fermi sheets at 295 K, for the sum over their triangles, in our DFT code (5 atoms): 49 s on 16 vCPUs (AMD EPYC)."]}